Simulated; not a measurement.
{"formula": "MnCoRhGa", "space_group": "F-43m", "property": "magnetic moments under pressure", "method": {"name": "r²SCAN, from cells of slightly less and more volume with the shape and atoms relaxed, at 0 K", "program": "dft", "known_error": "In our tests of r²SCAN on three strongly magnetic metals, the net moment's fall with pressure was within 12% of the measured one in two of them, but three times too small in YFe₂, and in 29 crystals whose d ln m/d ln V was 1 or more, another meta-GGA found no magnetic order in half, and typically differed by a factor of two in the rest."}, "notes": ["The remaining notes are on the crystal's structure and ground state.", "r²SCAN puts the magnetic metals Cr, Fe and Co too low in energy beside many of their compounds, so one that has been made can seem unstable, most of all where that element is among its competing phases.", "r²SCAN can give a metal moments that are too large, or that the real one lacks, and can choose the wrong order."], "caution": "The crystal's structure or ground state is in some doubt; see the notes after the results.", "values": {"log_moment_slope_with_log_volume": 0.71, "hydrostatic_bulk_modulus_GPa": 169}, "structure": {"cell": {"a": 5.927}, "sites": [["Mn", "4a", 0, 0, 0], ["Co", "4c", 0.25, 0.25, 0.25], ["Rh", "4d", 0.75, 0.75, 0.75], ["Ga", "4b", 0.5, 0.5, 0.5]], "relaxed_in": "r²SCAN", "starting_structure": "a calculated one from the Materials Cloud three-dimensional crystals database, as copied in the data set Massive Atomic Diversity"}, "ground_state": {"method": "r²SCAN", "program": "dft", "energy_above_hull_meV_per_atom": 42, "magnetic_order": "antiferromagnetic"}, "notes_on_the_results": {"notes": ["With 2% less and more volume (steps of 0.02 in ln V), and the shape and atoms relaxed, in the same magnetic order, the pressure changes by +3.54 and −3.21 GPa, which is a bulk modulus of 169 GPa.", "The integral of the spin density's size, which is 1.45 μB per atom, changes by −1.44% when squeezed and by +1.40% when stretched, so d ln m/d ln V is 0.71.", "The remaining notes are on the crystal's structure and ground state.", "In its magnetic order, a distortion strains the crystal by up to 0.5% and shifts atoms by up to 0.03 Å, which is averaged out in the structure that is given."]}, "run_times": {"this_property": ["r²SCAN relaxation in a fixed cell, 5 runs (8 atoms, 864 k-points, spin-polarised): from 12 s (1 step) to 31 s (4 steps) on 16 vCPUs (AMD EPYC), summing to 1.7 min."]}}